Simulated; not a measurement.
{"formula": "V5Ru6Zn", "space_group": "Immm", "property": "magnetic ground state among collinear orders", "method": {"name": "r²SCAN", "program": "dft", "known_error": "On metals of V to Ni other than oxides and halides in our tests, it told rightly whether a magnet has a net moment or is an antiferromagnet in 82 of 96, made strong magnets' net moments 14% too large on average, and gave moments to 13 of 22 that have no magnetic order. Its competing phases and elements may have used any of our builds. Put on one zero, their energies agreed within 0.13 meV per atom in nine of ten, but about one magnetic run in fifty ended in another state."}, "notes": ["The moments are spins alone, and a site's is that within a sphere whose radius is about 0.4 of its atom's shortest bond.", "A label such as V1 counts that element's sites, in the structure's order.", "The polarisation is averaged over about 0.1 eV.", "Moments that are too large can reverse the polarisation's sign, as they do in iron.", "In our tests r²SCAN made most magnetic metals' net moments too large, a few by over half. A weak moment can be several times too large, and even a large one may not be real."], "caution": "Some of these results are doubtful; see the notes after them.", "values": {"magnetic_order": "ferromagnetic", "kind_of_order_is_decided_in_this_method": true, "net_moment_μB_per_formula_unit": 2.09, "magnetisation_T": 0.15, "site_moments_μB": {"V1": 0.5, "V2": 0.42, "V3": 0.68, "Ru1": -0.13, "Ru2": -0.14}, "spin_polarisation_at_fermi_level_percent": 63, "list_of_orders": [{"order": "parallel spins", "energy_meV_per_magnetic_atom": 0}, {"order": "spins opposed in half of the V1–V3 pairs at 2.98 Å, all of the V3–V3 pairs at 4.20 Å and 2/3 at 4.23 Å (0.4 μB on only 3/5 of the V)", "energy_meV_per_magnetic_atom": 13.6}, {"order": "spins opposed in all of the V2–V3 pairs at 3.02 Å, none of the V3–V3 pairs at 4.20 Å and 2/3 at 4.23 Å (0.3 μB on only 4/5 of the V)", "energy_meV_per_magnetic_atom": 13.7}]}, "structure": {"cell": {"a": 4.231, "b": 5.969, "c": 12.661}, "sites": [["V", "2a", 0, 0, 0], ["V", "4i", 0, 0, 0.3361], ["V", "4j", 0.5, 0, 0.166], ["Ru", "4h", 0, 0.2532, 0.5], ["Ru", "8l", 0, 0.2488, 0.169], ["Zn", "2d", 0.5, 0, 0.5]], "relaxed_in": "r²SCAN", "starting_structure": "a calculated one from the Alexandria database"}, "ground_state": {"method": "r²SCAN", "program": "dft", "energy_above_hull_meV_per_atom": 17}, "notes_on_the_results": {"notes": ["By their coarse meshes of k-points, the list's energies can be several meV off.", "This is the lowest state found from 22 collinear starts. The list's distances and energies, per V, are from rougher runs with fewer k-points, on the structure relaxed from parallel spins. With the two compared states relaxed and with the full k-points, the best other state (spins opposed in half of the V1–V3 pairs at 2.98 Å, half of V2–V3 at 3.02 Å, all of V3–V3 at 4.20 Å and 2/3 at 4.23 Å) lies 13.2 meV per V higher. The list leaves out further states, from +13.8 up."]}}